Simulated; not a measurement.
{"series": "Knocking atoms off a rearranged form of amorphous InGaZnO₄ with OH, then modified (OH replaced by F: 6 in the cell, or 5.2 per nm²), along the normal", "what_changes": "the kicked atoms", "about": "These values are gathered from the members' own records, and the series may have further members that aren't given here. A pair of members is compared in the methods that have both. The methods disagree on it if two put it in opposite orders, each by more than any stated margin, and it's otherwise too close to tell if one is within that margin. Signs are counted likewise. A percentage is null where the mean size is within the margin. Agreement between methods doesn't show that they're right.", "quantities": [{"quantity": "the frozen removal energy, in eV", "methods_and_checks": ["In VASP, on few k-points. The energy to take the kicked atoms far away with every atom frozen, theirs and the slab's, as single points on the r²SCAN structure. The slab and the free atoms are each neutral, and each the lowest that a few starting spins led to. The other methods start from r²SCAN's electronic states, and only rVV10 has long-range dispersion. Nothing relaxes, so it's more than a desorption energy. It can't be measured."], "members": [{"member": "GaF from atom 75, with 4 bonds to O and Zn", "r²SCAN": 8.21, "r²SCAN+rVV10": 8.53, "PBEsol": 8.06, "RPBE": 6.31, "HSE06": 8.09}, {"member": "InF from atom 69, with 6 bonds to F, O and Zn", "note": "Its own record lists doubts.", "r²SCAN": 8.74, "r²SCAN+rVV10": 9.08, "PBEsol": 8.24, "RPBE": 6.44, "HSE06": 8.87}], "agreement": {"margin": 0.1, "all methods": {"on_each_member's_sign": {"agree": 2, "disagree": 0}, "on_each_pair's_order": {"agree": 1, "disagree": 0}}, "r²SCAN+rVV10 against r²SCAN": {"on_each_member's_sign": {"agree": 2, "disagree": 0}, "on_each_pair's_order": {"agree": 1, "disagree": 0}, "mean_difference": 0.33, "mean_absolute_difference_as_percent_of_the_mean_size": 3.9, "mean_absolute_difference_in_changes_between_members_as_percent_of_their_mean_size": 3.8}, "PBEsol against r²SCAN": {"on_each_member's_sign": {"agree": 2, "disagree": 0}, "on_each_pair's_order": {"agree": 1, "disagree": 0}, "mean_difference": -0.325, "mean_absolute_difference_as_percent_of_the_mean_size": 3.8, "mean_absolute_difference_in_changes_between_members_as_percent_of_their_mean_size": 66.0}, "RPBE against r²SCAN": {"on_each_member's_sign": {"agree": 2, "disagree": 0}, "on_each_pair's_order": {"agree": 1, "disagree": 0}, "mean_difference": -2.1, "mean_absolute_difference_as_percent_of_the_mean_size": 24.8, "mean_absolute_difference_in_changes_between_members_as_percent_of_their_mean_size": 75.5}, "HSE06 against r²SCAN": {"on_each_member's_sign": {"agree": 2, "disagree": 0}, "on_each_pair's_order": {"agree": 1, "disagree": 0}, "mean_difference": 0.005, "mean_absolute_difference_as_percent_of_the_mean_size": 1.5, "mean_absolute_difference_in_changes_between_members_as_percent_of_their_mean_size": 47.2}}}]}